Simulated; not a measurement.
{"formula": "MgF2", "space_group": "P4_2/mnm", "property": "thermal expansion", "method": {"name": "the quasi-harmonic approximation to first order (Grüneisen's relation), by finite displacements in r²SCAN", "program": "The DFT code for the forces and stresses, with our own scripts for the phonons and their sums", "known_error": "In our test of r²SCAN on 31 insulators without moments, mostly simple and all bonded in three dimensions, the mean coefficient near 300 K was typically 9% from the measured one, and nine in ten were within 20%, while the seven whose axes were compared, all uniaxial, were typically 1 × 10⁻⁶/K off along an axis and 4 at worst, which a crystal that expands more may exceed."}, "notes": ["The phonons are frozen waves at 6 special wavevectors, in supercells of up to 36 atoms, with the crystal pulled and pushed by up to 0.8%.", "The modes and the stiffness are kept as at 0 K, so above 300 K a real crystal's coefficient usually rises further than these do.", "The full quasi-harmonic approximation, which lets the crystal soften as it swells and here, as a simplification, takes each frequency as a straight line in the strain, tends to overshoot in insulators.", "The listed modes are at the volume of 0 K, and their Grüneisen parameters are for pressure from all sides. A single mode's is less sure than a group's, above all at a low frequency.", "Left out are defects, melting and other changes of phase, and any anharmonicity beyond the modes' shift with strain.", "A mean coefficient is over the directions, and at one temperature unless a range is named. The bulk moduli are Reuss's bound. Those at 0 and 300 K are the static lattice's at those temperatures' volumes, so they have only the softening that comes from swelling. The modes are grouped by frequency, and their Grüneisen parameters are weighted by heat capacity. Those, the thermal pressures and any compliances are at the volume of 0 K with zero-point motion, and the mean coefficient is the thermal pressure over three times the modulus there.", "Wavevectors q are in the reciprocal axes of the conventional cell.", "The remaining notes are on the crystal's structure and ground state.", "The gap of a halide in r²SCAN is typically 25 to 35% too narrow, by our tests."], "caution": "Some of these results are doubtful; see the notes after them.", "values": {"mean_linear_expansion_at_300_K_1e-6_per_K": 9.8, "expansion_by_axis_at_300_K_1e-6_per_K": {"a": 8.0, "b": 8.0, "c": 13.4}, "thermal_pressure_by_axis_at_300_K_MPa_per_K": {"a": 2.7, "b": 2.7, "c": 3.7}, "compliances_at_0_K_per_TPa": {"S11 + S12": 5.25, "S13": -1.63, "S33": 5.96}, "mean_linear_expansion_by_temperature_1e-6_per_K": {"100 K": 1.8, "200 K": 7.1, "300 K": 9.8, "400 K": 11.1, "500 K": 11.8, "700 K": 12.5, "1000 K": 12.9, "1300 K": null}, "mean_linear_expansion_from_300_to_1000_K_1e-6_per_K": 12.1, "fully_quasi_harmonic_expansion_at_300_K_1e-6_per_K": 10.2, "mean_gruneisen_parameter_at_300_K": 0.97, "mean_frequency_by_third_of_the_modes_cm-1": {"lowest": 180, "middle": 319, "highest": 467}, "gruneisen_parameter_by_third_of_the_modes": {"lowest": 0.1, "middle": 1.3, "highest": 1.7}, "part_of_mean_expansion_by_third_of_the_modes_1e-6_per_K": {"lowest": 0.5, "middle": 4.5, "highest": 4.8}, "thermal_pressure_at_300_K_MPa_per_K": 3.0, "zero_point_swelling_percent_of_volume": 1.12, "volume_at_300_K_Å3_per_atom": 11.01, "density_at_300_K_g_per_cm3": 3.13, "static_bulk_modulus_GPa": 105, "bulk_modulus_at_0_K_GPa": 100, "bulk_modulus_at_300_K_GPa": 99, "heat_capacity_at_constant_pressure_at_300_K_J_per_K_mol_atoms": 20.4, "specific_heat_at_300_K_J_per_g_K": 0.981, "calculated_wavevectors": [{"at": "q = (0, 0, 1/6)", "percent_of_zone": 16.7, "modes_as_cm-1_and_gruneisen_parameter": [[77, 0.6], [77, 0.6], [114, -2.6], [142, 1.1], [232, -0.11], [232, -0.11], [265, 0.39], [288, 0.54], [315, 1.46], [315, 1.46], [392, 1.51], [392, 1.51], [409, 1.92], [422, 1.77], [440, 2.44], [440, 2.44], [503, 1.54], [605, 0.92]]}, {"at": "q = (1/2, 0, 1/6)", "percent_of_zone": 33.3, "modes_as_cm-1_and_gruneisen_parameter": [[144, -0.3], [144, -0.3], [170, 0.8], [170, 0.8], [241, 0.97], [241, 0.97], [263, 1.0], [263, 1.0], [317, 1.6], [317, 1.6], [330, 0.93], [330, 0.93], [404, 1.87], [404, 1.87], [466, 1.85], [466, 1.85], [553, 1.44], [553, 1.44]]}, {"at": "q = (1/2, 1/2, 1/6)", "percent_of_zone": 16.7, "modes_as_cm-1_and_gruneisen_parameter": [[135, 0.0], [135, 0.0], [187, 0.6], [187, 0.6], [199, 0.0], [199, 0.0], [209, 0.65], [209, 0.65], [329, 1.64], [329, 1.64], [411, 1.7], [411, 1.7], [434, 2.78], [434, 2.78], [458, 0.74], [458, 0.74], [496, 1.49], [496, 1.49]]}, {"at": "Z", "percent_of_zone": 8.3, "modes_as_cm-1_and_gruneisen_parameter": [[204, -0.46], [204, -0.46], [216, 0.16], [216, 0.16], [228, 0.29], [228, 0.29], [248, 0.9], [248, 0.9], [350, 1.31], [350, 1.31], [382, 1.89], [382, 1.89], [422, 2.93], [422, 2.93], [427, 1.15], [427, 1.15], [517, 1.35], [517, 1.35]]}, {"at": "R", "percent_of_zone": 16.7, "modes_as_cm-1_and_gruneisen_parameter": [[165, -0.2], [165, -0.2], [202, 0.15], [202, 0.15], [240, 0.04], [240, 0.04], [254, 0.88], [254, 0.88], [325, 2.06], [325, 2.06], [378, 2.0], [378, 2.0], [415, 1.42], [415, 1.42], [482, 1.0], [482, 1.0], [497, 2.18], [497, 2.18]]}, {"at": "A", "percent_of_zone": 8.3, "modes_as_cm-1_and_gruneisen_parameter": [[122, -1.6], [122, -1.6], [194, -0.02], [194, -0.02], [265, 0.83], [265, 0.83], [286, 0.4], [286, 0.4], [318, 1.42], [318, 1.42], [392, 1.74], [392, 1.74], [426, 2.91], [426, 2.91], [437, 0.7], [437, 0.7], [497, 1.76], [497, 1.76]]}]}, "measured": ["The measured bulk modulus is 101.9 GPa, at 298 K, by ultrasonic pulse superposition, on a single crystal (Jones, thesis, 1976).", "The measured heat capacity is 20.53 J/(K·mol of atoms), at 298 K (quoted by the CRC Handbook of Chemistry and Physics, 2000).", "The measured linear thermal expansion is 11 × 10⁻⁶/K, at room temperature (quoted by Schick et al., arXiv:1701.03966, 2017).", "Measured: Grüneisen parameter 1.02 (298 K).", "Measured: Grüneisen parameter 1.22.", "Measured: Grüneisen parameter 1.21 (298 K).", "Measured: bulk modulus 100.13 GPa (rutile, single crystal, 293 K, isothermal, Hill average from single-crystal constants, ultrasonic pulse).", "Measured: bulk modulus 101 GPa (TiO2 type).", "Measured: bulk modulus 102 GPa (298 K).", "Measured: density 3.18 g/cm³ (Irtran 1).", "Measured: density 3.15 g/cm³ (sellaite, specific gravity).", "Measured: heat capacity 62.7 J/(mol K), or 20.9 J/(K·mol of atoms).", "Measured: heat capacity 61.6 J/(mol K) (298 K).", "Measured: heat capacity 61.59 J/(mol K) (298.15 K, evaluated compilation).", "Measured: linear thermal expansion coefficient 10.4 10⁻⁶/K (ceramic, 300 K, hot pressed).", "Measured: linear thermal expansion coefficient 8.9 10⁻⁶/K (single crystal, in the basal plane, at 273 or 293 K).", "Measured: linear thermal expansion coefficient 14.2 10⁻⁶/K (along c, 300 K).", "Measured: linear thermal expansion coefficient 11.5 10⁻⁶/K.", "Measured: linear thermal expansion coefficient 9 10⁻⁶/K (in the basal plane, 300 K).", "Measured: linear thermal expansion coefficient 14 10⁻⁶/K (sellaite, along c, 310 K).", "Measured: linear thermal expansion coefficient 11 10⁻⁶/K (295 K, compiled room-temperature measurements).", "Measured: linear thermal expansion coefficient 9.44 10⁻⁶/K (in the basal plane, 300 K).", "Measured: linear thermal expansion coefficient 14 10⁻⁶/K (single crystal, along c, at 273 or 293 K).", "Measured: volume 10.88 Å³/atom (diffraction).", "Measured: volume 10.87 Å³/atom (diffraction).", "Measured: volume 10.73 Å³/atom (diffraction)."], "structure": {"cell": {"a": 4.622, "c": 3.046}, "sites": [["Mg", "2a", 0, 0, 0], ["F", "4f", 0.303, 0.303, 0]], "relaxed_in": "r²SCAN", "starting_structure": "a calculated one from the Materials Project"}, "ground_state": {"method": "r²SCAN", "program": "dft", "energy_above_hull_meV_per_atom": 0, "magnetic_order": "none"}, "notes_on_the_results": {"notes": ["As a check, a set that samples the zone more coarsely (2 special wavevectors, in supercells of up to 24 atoms) gives a mean coefficient of 9.8 × 10⁻⁶/K and a mean Grüneisen parameter of 0.96, both at 300 K. Along an axis the two sets' coefficients differ by up to 1.0 × 10⁻⁶/K. Both sets were chosen by the learned potentials PET-OMAD and PET-MAD, which give 12.0 and 10.2 × 10⁻⁶/K for the mean coefficient at 300 K, on structures that the potentials relaxed and DFT didn't.", "By 1300 K its length along an axis has changed by over 1.7%, beyond which this first-order theory isn't trusted. At face value, and if the crystal stays solid, its mean coefficient is 13.0 × 10⁻⁶/K at 1300 K, which isn't counted as a result.", "In the coarser set of wavevectors, the Grüneisen parameters of the groups of modes differ by up to 0.06, and their mean frequencies by up to 3%.", "Modes with a negative Grüneisen parameter cancel 7% of what the rest adds to the mean coefficient. In the coarser set that share is 7%.", "In DFT the crystal has no imaginary mode at the wavevectors that were calculated for these numbers, near the volume that zero-point motion gives it. It is stable throughout the zone in the learned potentials PET-OMAD and PET-MAD, on structures that the potentials relaxed and DFT didn't. But in the learned potential PET-OMat, which relaxes the structure in place of DFT, the crystal has an imaginary mode of 27i cm⁻¹ at rest or under a slight strain. None of the distortions that DFT tried, which a separate search in learned potentials chose and which were frozen in with nothing relaxed, lowers its energy by as much as 0.3 meV per atom. If it has a very soft mode after all, so few wavevectors miss what that adds.", "A separate calculation of its harmonic spectrum, by frozen waves, found no imaginary mode at its own wavevectors.", "The remaining notes are on the crystal's structure and ground state.", "The crystal's relaxation began in space group Pnnm with 6 atoms in the primitive cell, and ended within 0.03 Å of the higher symmetry of space group P4_2/mnm."]}, "run_times": {"this_property": ["The learned potential PET-OMAD, relaxation, and quasi-harmonic phonons in supercells (6-atom unit cell): 87 s on 4 vCPUs (AMD EPYC).", "The learned potential PET-MAD, relaxation, and quasi-harmonic phonons in supercells (6-atom unit cell): 1.9 min on 4 vCPUs (AMD EPYC).", "The learned potential PET-OMat, relaxation, and quasi-harmonic phonons in supercells (6-atom unit cell): 2.5 min on 4 vCPUs (AMD EPYC).", "The learned potential PET-MAD, search for soft phonons and shears in small supercells, with nothing relaxed (6-atom unit cell, 23 irreducible q-points): 44 s on 4 vCPUs (AMD EPYC).", "The learned potential PET-OMat, search for soft phonons and shears in small supercells, with nothing relaxed (6-atom unit cell, 23 irreducible q-points): 33 s on 4 vCPUs (AMD EPYC).", "r²SCAN single point, 30 runs: from 7 s (24 atoms, 168 k-points) to 15 s (36 atoms, 36 k-points) on 16 vCPUs (AMD EPYC), summing to 5.6 min.", "r²SCAN single point, 69 runs: from 4 s (6 atoms, 320 k-points) to 24 s (24 atoms, 36 k-points, 530 eV cutoff) on 4 vCPUs (AMD EPYC), summing to 14 min.", "Together these used 2.9 vCPU-hours."]}}